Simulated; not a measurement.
{"formula": "Pt6InAs", "space_group": "P4/mmm", "property": "electric field gradients and quadrupole couplings", "method": {"name": "r²SCAN", "program": "dft", "known_error": "In our tests on 74 crystals, 83 quadrupole couplings of various elements lay typically 10% from the measured ones, and within 25% four times in five, though small ones can be far off."}, "notes": ["The gradients are for atoms at rest. Vzz is the tensor's principal value of largest size. A coupling is the size of eQVzz/h, for the isotope's tabulated quadrupole moment Q (Stone, IAEA, INDC(NDS)-0833, 2021). A site's number counts its element's sites in the structure's order.", "Spin–orbit coupling is left out, which can move the gradients at and beside Pt and In. In our tests it moved some heavy elements' by next to nothing, and Bi's in Bi₂Se₃ by over half."], "caution": "Some of these results are doubtful; see the notes after them.", "structure": {"cell": {"a": 4.007, "c": 7.919}, "sites": [["Pt", "1a", 0, 0, 0], ["Pt", "1b", 0, 0, 0.5], ["Pt", "4i", 0, 0.5, 0.255], ["In", "1c", 0.5, 0.5, 0], ["As", "1d", 0.5, 0.5, 0.5]], "relaxed_in": "r²SCAN", "starting_structure": "a guess, made by putting other elements into a known structure and scaling its cell"}, "values": {"sites": {"Pt1": {"Vzz_1e21_V_per_m2": null}, "Pt2": {"Vzz_1e21_V_per_m2": null}, "Pt3": {"Vzz_1e21_V_per_m2": null}, "In": {"Vzz_1e21_V_per_m2": 0.77, "asymmetry": 0.0, "isotope": "115In", "quadrupole_coupling_size_MHz": 14.3, "highest_NQR_line_MHz": 2.39}, "As": {"Vzz_1e21_V_per_m2": -0.34, "asymmetry": 0.0, "Vzz_axis": "along c", "isotope": "75As", "quadrupole_coupling_size_MHz": 2.59, "highest_NQR_line_MHz": 1.29}}}, "ground_state": {"method": "r²SCAN", "program": "dft", "energy_above_hull_meV_per_atom": 153, "magnetic_order": "none"}, "notes_on_the_results": {"notes": ["In 10²¹ V/m², Vzz comes out as −7.42 (asymmetry 0.00) at Pt1, −24.6 (asymmetry 0.00) at Pt2 and −15.7 (asymmetry 0.14) at Pt3. That isn't given as a value, since it's what is left of large parts that cancel, on which our codes have disagreed.", "By Löwdin's projections, As's p orbital along the axis of Vzz holds 1.04 electrons, and the two across it 1.06 each on average. These counts move charge from anions to cations, so they compare only between sites with like neighbours, and to about 0.03 electron. In our tests an imbalance of under 0.2 electron followed the gradient poorly.", "At In, a coarser mesh of k-points may change the gradient by up to a quarter, or by 0.04 × 10²¹ V/m² where it is small."]}, "run_times": {"this_property": ["r²SCAN single point with electric field gradients (8 atoms, 3,150 k-points): 18 s on 16 vCPUs (AMD EPYC).", "r²SCAN single point with electric field gradients (8 atoms, 1,440 k-points): 27 s on 4 vCPUs (AMD EPYC).", "r²SCAN single point (8 atoms, 720 k-points): 25 s on 4 vCPUs (AMD EPYC).", "Together these used 8.3 vCPU-minutes."]}}